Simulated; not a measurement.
{"formula": "ScRhCuZn", "space_group": "F-43m", "property": "orbital make-up of the electronic states", "method": {"name": "r²SCAN, with Löwdin's projections of the states", "program": "our DFT code", "known_error": "In our tests on 61 crystals, our DFT code and VASP agreed within 0.05 eV on a centre and 1 point on a share nine times in ten, but another choice of orbitals often changes a share by 10 to 60% of itself, and typically moves a centre by 0.1 eV, or by 0.3 for an early metal's d and 0.7 for a metal's p."}, "notes": ["Our DFT code projects the states on free atoms' orbitals, made orthogonal by Löwdin's method, and our own script averages over energy, so counts and shares are approximate.", "A shell's centre is the mean energy of the middle 80% of its filled states, over all its element's atoms, and its marks are the means around their 10% and 90% points. Its count includes its share of the bonds, so a formally empty shell has one too.", "In our tests against measurement (in arXiv:1505.05245 and arXiv:2007.11150), r²SCAN put the d states of Zn and Cd 1.6 to 3.2 eV too high.", "Energies are from the Fermi level, and states are counted down to −12 eV, or −17 for Sc 3d and Zn 3d. A shell may have gaps between its marks, so its centre is a mean and needn't be a level. Weight in a distant band can pull a mark far out, and the centre too.", "Densities of states are of both spins, and are converged to about 5%, except beside narrow peaks and in dips. Those at the Fermi level are averaged over about 0.1 eV, so beside a steep edge they take in its tail.", "The d shell of Sc is wide enough to take in part of the neighbours' states, so its weight in the filled states and at the Fermi level can be too high."], "caution": "Some of these results are doubtful; see the notes after them.", "structure": {"cell": {"a": 6.177}, "sites": [["Sc", "4a", 0, 0, 0], ["Rh", "4c", 0.25, 0.25, 0.25], ["Cu", "4d", 0.75, 0.75, 0.75], ["Zn", "4b", 0.5, 0.5, 0.5]], "relaxed_in": "r²SCAN", "starting_structure": "a calculated one from the Open Quantum Materials Database"}, "values": {"filled_shells": {"Sc 3d": {"electrons_per_atom": 2.0, "centre_eV": -2.56, "lower_mark_eV": -5.3, "upper_mark_eV": -0.3}, "Rh 4d": {"electrons_per_atom": 8.6, "centre_eV": -2.53, "lower_mark_eV": -4.3, "upper_mark_eV": -1.5}, "Cu 3d": {"electrons_per_atom": 9.7, "centre_eV": -3.46, "lower_mark_eV": -4.1, "upper_mark_eV": -2.5}, "Zn 3d": {"electrons_per_atom": 10.0, "centre_eV": -7.24, "lower_mark_eV": -7.4, "upper_mark_eV": -7.0}}, "states_at_the_fermi_level_per_eV_per_atom": 0.57, "mean_states_per_eV_per_atom_in_ranges_from_the_fermi_level": {"−1.5 to 0 eV": 0.41, "−0.3 to 0 eV": 0.52, "0 to 0.3 eV": 0.58, "0 to 1.5 eV": 0.53}, "shares_at_the_fermi_level_percent": {"Sc 3d": 30, "Rh 4d": 23, "Cu 3d": 4, "the rest": 42}, "states_at_the_fermi_level_per_eV_per_atom_of_its_element": {"Sc 3d": 0.69, "Rh 4d": 0.52, "Cu 3d": 0.1, "Zn 3d": 0.01}}, "ground_state": {"method": "r²SCAN", "program": "our DFT code", "energy_above_hull_meV_per_atom": 107, "magnetic_order": "none"}, "notes_on_the_results": {"notes": ["Within 1.5 eV of the Fermi level the density of states, per eV and atom and averaged over about 0.1 eV, is highest (0.67) at +1.15 eV. It stays above half of that from −0.58 to +1.38 eV. Within 1.5 eV of the Fermi level it is lowest (0.17) at the upper end of that range.", "The rest of the states lies in shells that aren't named, such as most elements' outer s, or in no orbital, as between the atoms. At the Fermi level it is so large that the named shells are a poor description. Most metals' empty p shells aren't projected on, so their neighbours' counts and shares take in part of that weight."]}, "run_times": {"this_property": ["Our DFT code, r²SCAN single point with density of states (4 atoms, 10×10×10 k-mesh, 18×18×18 k-mesh for the density of states): 40 s on 4 vCPUs (Intel Xeon)."]}}